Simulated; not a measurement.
{"property": "how strain changes a point defect's energies", "host": "C11b MoSi2", "formula": "MoSi2", "defect": "Cr on a site of Mo", "symbol": "Cr_Mo", "method": "Plane-wave PAW DFT, in a supercell of 108 sites with 6×6×4 k-points, Methfessel–Paxton smearing of 0.2 eV and the defect's own symmetry, at 0 K and without vibrations, dispersion or spin–orbit coupling. It started on that site and was rattled and relaxed, and no other site was searched. PBEsol relaxed the atoms to 0.005 eV/Å without strain, and to 0.01 at each strain of the series. r²SCAN and RPBE each moved the atoms again, without strain. Each method has its own lattice and elastic constants, and its cutoff's middle is 390 eV in PBEsol, 570 eV in r²SCAN and 390 eV in RPBE. Each relaxed cell was searched for lower electronic states of that symmetry. A strained one starts from the unstrained structure and magnetic order, so another form may come lower under strain. Dipoles come from the stress less the perfect supercell's, averaged over the defect's own symmetry.", "known_error": "On about 4×4×4 k-points the main method (PBEsol, or RPBE in Fe, Co and Ni) missed 63 measured volumes of solutes and vacancies in elemental metals by just over 25% of their mean size on average, with every clear sign right, which narrowly fails a mark that was set beforehand. It was worst in iron and for both vacancies that were checked, whose contractions came out about twice the measured ones. No compound was checked. The series' departures from straight lines depend on the k-mesh, and are unsure.", "definitions": "Strain and stress are positive in tension. The conventional cell's a lies along x and its b in the plane of x and y, and tensors are listed as xx, yy, zz, yz, xz and xy. The elastic dipole is minus the formation energy's slope in the strain, with the atoms' chemical potentials fixed. The relaxation volume is that energy's slope in the pressure, where 1 Å³ is 6.24 meV/GPa. It's the crystal's change of volume at a fixed number of sites. An atom's listed neighbours are only its nearest, and may leave out bonds that are over about a tenth longer. Under biaxial strain the crystal is a film on the named plane with a free face, and under uniaxial stress a bar along the named direction with free sides, both by linear elasticity.", "notes": ["In this host the slopes under biaxial strain or uniaxial stress may depend on the k-mesh. In three of eight repeats on a finer k-mesh in non-cubic metals, a single defect's slope under biaxial strain or uniaxial stress moved by 12 to 17%, while its volume held."], "host_crystal": {"space_group": "I4/mmm", "a_b_c_Å": {"PBEsol": [3.19, 3.19, 7.82], "r²SCAN": [3.202, 3.202, 7.818], "RPBE": [3.231, 3.231, 7.904]}, "volume_per_atom_Å3": {"PBEsol": 13.27, "r²SCAN": 13.36, "RPBE": 13.75}, "bulk_modulus_GPa": {"PBEsol": 219, "r²SCAN": 218, "RPBE": 198}, "elastic_constants_in_PBEsol_GPa": {"C11": 416, "C12": 121, "C13": 95, "C33": 523, "C44": 206, "C66": 201}}, "structure_in_PBEsol": {"point_group_within_0.04_Å": "4/mmm", "in_words": "One Cr has 10 Si at 2.56 to 2.59 Å, and lies on a site of Mo, which in the perfect crystal has 10 neighbours at a mean 2.60 Å.", "nearest_atoms_Å": ["Cr 0.00 0.00 0.00", "Si 1.57 -1.57 -1.27", "Si 1.57 -1.57 1.27", "Si -1.57 1.57 -1.27", "Si -1.57 1.57 1.27", "Si -1.57 -1.57 -1.27", "Si -1.57 -1.57 1.27", "Si 1.57 1.57 -1.27", "Si 1.57 1.57 1.27", "Si 0.00 0.00 2.59", "Si 0.00 0.00 -2.59"]}, "Bader_charges_and_volumes_in_PBEsol": "Cr +0.34 e and 11.0 Å³; the perfect host's Mo +0.04 e and 14.7 Å³; the perfect host's Si -0.02 e and 12.6 Å³", "elastic_dipole_eV": {"PBEsol": [-5.7, -5.7, -6.5, 0.0, 0.0, 0.0], "r²SCAN": [-5.9, -5.9, -6.8, 0.0, 0.0, 0.0], "RPBE": [-5.0, -5.0, -5.8, 0.0, 0.0, 0.0]}, "relaxation_volume_Å3": {"PBEsol": -4.3, "r²SCAN": -4.5, "RPBE": -4.2}, "slopes_of_the_formation_energy": {"meV_per_%_of_biaxial_strain": {"(0 0 1)": {"PBEsol": 89, "r²SCAN": 95, "RPBE": 80}}, "meV_per_%_of_strain_under_uniaxial_stress": {"[1 0 0]": {"PBEsol": 33, "r²SCAN": 36, "RPBE": 30}}}, "agreement_of_the_methods": "Each of the defect's volumes and slopes has 3 methods. Of the 3 that aren't close to zero, they agree on every sign, and their range is a median 16% of the largest size.", "series_in_PBEsol": {"hydrostatic_pressure": {"volume_change_%": [-1.5, 0.0, 1.5], "pressure_GPa": [3.39, 0.0, -3.16], "defect": {"change_in_formation_energy_meV": [-91, 0, 86], "mean_distance_from_Cr_to_its_10_nearest_Si_Å": [2.55, 2.562, 2.574]}}, "biaxial_strain_on_(0 0 1)": {"strain_%": [-2.0, -1.0, 0.0, 1.0, 2.0], "stress_GPa": [-10.84, -5.22, 0.0, 4.82, 9.27], "volume_change_per_unit_strain": 1.64, "defect": {"change_in_formation_energy_meV": [-201, -95, 0, 84, 157], "mean_distance_from_Cr_to_its_10_nearest_Si_Å": [2.538, 2.55, 2.562, 2.575, 2.587]}}, "uniaxial_stress_along_[1 0 0]": {"strain_%": [-1.0, 0.0, 1.0], "stress_GPa": [-3.78, 0.0, 3.65], "volume_change_per_unit_strain": 0.61, "defect": {"change_in_formation_energy_meV": [-35, 0, 31], "mean_distance_from_Cr_to_its_10_nearest_Si_Å": [2.558, 2.562, 2.567]}}}, "run_times": ["PBEsol relaxation, in the DFT code (108 atoms): 26 s on 32 vCPUs (AMD EPYC).", "PBEsol relaxation and search for lower states of the perfect supercell, in the DFT code (108 atoms): 67 s on 32 vCPUs (AMD EPYC).", "PBEsol relaxation and search for lower states, in the DFT code (108 atoms): 155 s on 32 vCPUs (Intel Xeon).", "PBEsol relaxations and searches for lower states under strain of the perfect supercell, in the DFT code, 3 runs (108 atoms): 133 to 243 s each on 32 vCPUs (AMD EPYC).", "PBEsol relaxations and searches for lower states under strain, in the DFT code, 3 runs (108 atoms): 201 to 586 s each on 32 vCPUs (Intel Xeon).", "r²SCAN relaxation and search for lower states of the perfect supercell, in the DFT code (108 atoms): 177 s on 32 vCPUs (AMD EPYC).", "r²SCAN relaxation and search for lower states, in the DFT code (108 atoms): 289 s on 32 vCPUs (Intel Xeon).", "RPBE relaxation and search for lower states of the perfect supercell, in the DFT code (108 atoms): 75 s on 32 vCPUs (AMD EPYC).", "RPBE relaxation and search for lower states, in the DFT code (108 atoms): 136 s on 32 vCPUs (Intel Xeon)."]}